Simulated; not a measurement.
{"formula": "KAgHfTe2Se", "space_group": "P2_1/m", "property": "point defect", "of": {"defect": "N on Te's site", "site": ["Te", "2e", 0.4067, 0.25, 0.6268]}, "method": {"name": "HSE06 supercell at one k-point, with the atoms held where r²SCAN+rVV10 left them after a search in PBEsol, and corrected for its size", "program": "VASP 6.6.1, with our DFT code for the band gap and the permittivities, and pydefect 0.10.1 for the correction"}, "notes": ["Only the nearest neighbours are listed, so longer bonds may be left out.", "A shallow level's depth isn't the hybrid's own, since the model takes its mass and permittivity from the study in r²SCAN.", "The remaining notes are on the crystal's structure and ground state.", "r²SCAN+rVV10 puts Cu's and Ag's filled d levels too high, so such a compound's gap is typically 0.6 to 1.1 eV too narrow, and can close."], "caution": "Some of these results are doubtful; see the notes after them.", "structure": {"cell": {"a": 8.557, "b": 4.096, "c": 10.297, "beta": 109.94}, "sites": [["K", "2e", 0.2404, 0.25, 0.2254], ["Ag", "2e", 0.4261, 0.25, 0.8989], ["Hf", "2e", 0.8219, 0.25, 0.3454], ["Te", "2e", 0.4067, 0.25, 0.6268], ["Te", "2e", 0.7803, 0.25, 0.0597], ["Se", "2e", 0.9594, 0.25, 0.627]], "relaxed_in": "r²SCAN+rVV10", "starting_structure": "a calculated one from the Open Quantum Materials Database"}, "values": {"host_band_gap_eV": 0.62, "stable_charges": [0, -1], "transition_levels": [{"charges": "0/-1", "above_valence_band_eV": 0.03, "below_conduction_band_eV": 0.59, "kind": "shallow acceptor"}]}, "ground_state": {"method": "r²SCAN+rVV10", "program": "our DFT code", "energy_above_hull_meV_per_atom": 0, "magnetic_order": "none"}, "notes_on_the_results": {"notes": ["Charges from +1 to −1 were calculated, in a supercell of 48 atoms whose images lie 10.9 Å apart. There, at one mean-value k-point, away from Γ, VASP relaxed nine defect structures with PBEsol, and then, with r²SCAN+rVV10, the best at each charge that the defect held. A relaxation stops, often at its first step in the second functional, once it is predicted to gain under 4 meV more in the first or 8 meV in the second, and that gain is counted. One that runs out of steps may have up to 50 meV left. The size correction (after Kumagai and Oba) uses a static permittivity of 9 to 25 by axis, from our DFT code's perturbation theory with r²SCAN. That functional gives this crystal a direct gap of only 0.35 eV, so the permittivity is a rough one, from a coarse k-mesh that avoids the points of high symmetry. Of two sites it is on the one that is lowest at a charge of −1, by 1.55 eV in PBEsol. Its other charges were started only there, and on another site its levels may differ.", "VASP then ran HSE06 on two of the defect's structures and on the perfect cell, with the atoms held. Those are the states that were stable in r²SCAN or might become so, and the hybrid hasn't tested any other charge. The valence-band top is the perfect cell's highest level, moved by r²SCAN's step from its k-point to the true top, and the gap of 0.6 eV is HSE06's by our DFT code. These values leave out spin–orbit coupling, which narrows the ground state's gap by 0.04 eV.", "As the Fermi level rises through the gap, the defect's charge goes from 0 to −1. (0/−1) is shallow: no deeper state of its hole was found, and a hydrogen-like model with a calculated band mass of 0.44 free-electron masses binds it by roughly 0.028 eV. No positive state was found to be stable in the gap.", "Counting from the valence-band top, the study from r²SCAN+rVV10's energies, in the same gap, has (0/−1) shallow, about 0.028 eV from the valence-band top by a hydrogen-like model.", "At a charge of −1, it has 2 Hf at 1.97 Å and 1 Ag at 2.36 Å, where Te had 1 Ag at 2.75 Å, 2 Hf at 2.91 Å and 2 K at 3.53 Å (of which 2 K are now 3.99 Å away), and lies 0.9 Å off the site.", "In HSE06 some of the charge is in a band at a charge of 0, so that state is left out.", "These further numbers aren't settled. A state at a charge of 0 isn't counted, since some of the charge is in a band. If it is counted, then by HSE06's own states, at 0 and −1, (0/−1) lies 0.19 eV inside the valence band. The energy of so spread a hole depends on the cell. At its one k-point, the perfect crystal's highest filled level lies 0.50 eV below the valence-band top, and the hole gains up to 0.10 eV by exchange with itself."], "on_the_method": {"known_error": "Only two deep acceptors' levels were checked, which were 0.06 and 0.13 eV deeper than measured."}}, "run_times": {"this_property": ["Our DFT code, r²SCAN single point, 2 runs (12 atoms): 18 s (32 k-points) and 43 s (120 k-points) on 4 vCPUs (Intel Xeon).", "Our DFT code, r²SCAN single point with band energies, 2 runs (12 atoms, 72 k-points): 15 s (bands at 120 k-points) and 21 s (bands at 37 k-points) on 16 vCPUs.", "Our DFT code, r²SCAN single point with band energies (12 atoms, 70 k-points, bands at 4 k-points): 27 s on 4 vCPUs (Intel Xeon).", "Our DFT code, HSE06 single point with band energies, 2 runs (12 atoms, 48 k-points): 6.0 min (bands at 3 k-points) and 6.5 min (bands at 5 k-points) on 16 vCPUs (Intel Xeon).", "Our DFT code, HSE06 single point (12 atoms, 48 k-points): 2.9 min on 16 vCPUs (Intel Xeon).", "Our DFT code, r²SCAN DFPT permittivity and Born charges with their ground state (12 atoms, 30 k-points): 5.8 min on 16 vCPUs (Intel Xeon).", "Our DFT code, r²SCAN DFPT Γ-point phonons with their ground state (12 atoms, 30 k-points): 23 min on 16 vCPUs (Intel Xeon).", "pydefect, finite-size charge corrections, 10 runs: 2 to 4 s each on 4 vCPUs (Intel Xeon), summing to 27 s.", "Its runs, timed or not, include those on the perfect crystal, and the semilocal search for the defect's structures."]}}